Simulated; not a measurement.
{"title": "On HfF₄(100), one Hf atom takes 1 H in exchange for the surface's halide", "sort": "ligand exchange", "process": "A model of a step in thermal atomic layer etching. Materials and reagents are varied systematically, so this pair needn't be a known or workable etch.", "surface": "HfF₄(100). The reacting atom is one of the top Hf atoms, chosen for its low coordination. It starts with 6 F as neighbours, of which 1 F is terminal.", "notation": "Each energy is that of its equation's right side less the left, so it's negative where energy is released. What isn't in square brackets is a gas.", "series": [{"series": "On fluorides and fluorinated surfaces, a metal atom takes 1 H in exchange for the surface's halide", "what_changes": "the surface", "here": "HfF₄(100)"}, {"series": "On surfaces of HfF₄, a metal atom takes 1 H in exchange for the surface's halide", "what_changes": "the face or the site", "here": "HfF₄(100)"}, {"series": "On HfF₄(100), one Hf atom takes 1 of an anionic ligand in exchange for the surface's halide", "what_changes": "the ligand", "here": "H"}, {"series": "On HfF₄(100), one Hf atom takes one H after another", "what_changes": "their number", "here": 1}], "method": {"slab": "The slab was cut from the crystal, at r²SCAN+rVV10's lattice, as a stoichiometric and nonpolar one whose ending the learned potential PET-MAD chose. Both its sides were relaxed in r²SCAN+rVV10 before its lowest atoms were held. For this record DFT relaxed all but the 54 held atoms of the slab's 160 (Hf₃₂F₁₂₈), in a periodic cell of 12.51 by 12.51 Å at 104° (1.52 nm²) that is 32.5 Å high.", "dft": "Plane-wave PAW DFT in our DFT code, with a cutoff of 570 eV (around which the plane waves fade out), the Γ point alone, Gaussian smearing of 0.02 eV and a dipole correction. Each gas is one molecule in a box, at the same cutoff. Structures were converged on r²SCAN+rVV10's own forces, to 0.03 eV/Å unless a doubt says otherwise, by our optimiser, in which a learned potential only chooses the next point. Each energy is then a single point with a search for lower electronic states, magnetic ones included. The values in HSE06-D3(BJ), rev-vdW-DF2, RPBE and ωB97M-V are such single points on r²SCAN+rVV10's structures, and not those methods' own minima or saddles. RPBE has no dispersion term, so can put a state that dispersion binds, as it does a large adsorbed molecule, far too high.", "search": "Each changed surface was searched with the potential PET-MAD-S 1.6, learned from r²SCAN without spin, with D3(BJ) added, in 144 to 480 relaxations from random starts, short hot dynamics, ligands placed anew and hops of anions. Only forms in which every ligand is whole and bonded to the reacting atom, and no other metal atom has moved by over 1.6 Å, were counted. Those counts include a deeper search, from new starts and with more moves of anions, for the surface without its Hf atom and 4 F. The vacancy was also searched without the limit on moves, which gained 0.1 eV at most. More starts were then made from these states' forms and their relatives' (with other ligands, or more or fewer, on this slab or a like one), and most were first relaxed and ranked with a second learned potential. Such a start led DFT to the given form of [the surface with 1 H on its Hf atom and 1 F fewer]. This record's counts and times leave out that ranking, and the starts that weren't kept. Molecules' shapes and spins were searched with the learned potential OrbMol-v2. DFT relaxed the lowest one or few of each, and its own lowest is given. A lower form may exist.", "crystal": "The bulk crystal is HfF₄ in the space group C2/c, relaxed in r²SCAN+rVV10, with a 3×3×4 mesh of k-points."}, "known_errors": ["This sort missed our check against the temperatures at which chlorosilanes and TiCl₄ begin to etch fluoride powders, which tests only an order. Over 17 cases, the energy of an atom's whole removal from one flat face in r²SCAN+rVV10 put 28 of 38 like pairs (74%) in the measured order, where the mark was 75% and chance gives 50%. Those cases rest on seven slabs, and no other ligand or sort of surface was tested.", "A search with twice the effort and another seed led DFT to a form of one of the changed surfaces over 0.1 eV lower in 11 of 46 repeated cases (by up to 1.33 eV). Those repeats were made without any deeper search. On halides, slabs with 1.5 to 2.1 times the atoms changed 12 cases' energies by 0.076 eV on average (2.1% of their mean size), and by at most 0.22. VASP, on the same structures and where it found the same total moments, changed 26 cases' energies by 0.035 eV on average (1.3% of their mean size), and by at most 0.18. A finer k-mesh changed 24 cases' energies by 0.007 eV on average (0.2% of their mean size), and by at most 0.08.", "With two or more ligands on the atom, one search alone can miss a far lower form. ", "Molecules and crystals passed our check of the changes between like cases, against measured or tabulated enthalpies, which include the vibrations that these energies lack. r²SCAN+rVV10's mean errors, with their shares of the enthalpies' mean size, were 0.17 eV (5%) for 19 sublimations of halides, 0.10 eV (9%) for 13 gaseous dimers and adducts, 0.31 eV (33%) for 9 gas reactions that each exchange two to four F for Cl (half of it from InF₃ alone) and 0.33 eV (35%) for 4 reactions that form gaseous acetylacetonates. In the first two groups its values mostly lie above the enthalpies. On r²SCAN+rVV10's structures the four shares were 4, 8, 50 and 52% in HSE06-D3(BJ); 11, 10, 39 and 46% in rev-vdW-DF2; 43, 42, 41 and 53% in RPBE; 4, 5, 35 and 24% in ωB97M-V.", "Energies are electronic ones, extrapolated to no smearing, with no zero-point, thermal or entropy terms and no spin–orbit coupling. They hold for this slab and coverage, and the slab's size wasn't varied for this case.", "These are differences between minima. No barrier was calculated, nor any decomposition of the ligands, and each gas is the one written molecule, though some would condense or form larger ones."], "values": [{"quantity": "energy to take up the last ligand from its acid", "definition": "[the starting surface] + H₂ → [the surface with 1 H on its Hf atom and 1 F fewer] + HF", "eV": {"r²SCAN+rVV10": 2.28, "HSE06-D3(BJ)": 2.04, "rev-vdW-DF2": 2.19, "RPBE": 2.02, "ωB97M-V": 2.13}, "agreement": "The 4 methods with dispersion agree on the sign, and span 0.24 eV, or 11% of r²SCAN+rVV10's value. RPBE, without dispersion, has the same sign as r²SCAN+rVV10."}, {"quantity": "energy for the atom to leave with its ligands", "definition": "[the surface with 1 H on its Hf atom and 1 F fewer] → [the surface without its Hf atom and 4 F] + HfHF₃", "eV": {"r²SCAN+rVV10": 3.52, "HSE06-D3(BJ)": 3.14, "rev-vdW-DF2": 2.59, "ωB97M-V": 3.55}}, {"quantity": "energy for the atom to leave as its plain halide", "definition": "[the starting surface] → [the surface without its Hf atom and 4 F] + HfF₄", "eV": {"r²SCAN+rVV10": 3.65, "HSE06-D3(BJ)": 3.23, "rev-vdW-DF2": 2.69, "RPBE": 0.81, "ωB97M-V": 3.69}, "agreement": "The 4 methods with dispersion agree on the sign, and span 1.00 eV, or 27% of r²SCAN+rVV10's value. RPBE, without dispersion, has the same sign as r²SCAN+rVV10."}, {"quantity": "energy of the whole removal from this site", "definition": "[the starting surface] + H₂ → [the surface without its Hf atom and 4 F] + HfHF₃ + HF", "eV": {"r²SCAN+rVV10": 5.8, "HSE06-D3(BJ)": 5.18, "rev-vdW-DF2": 4.77, "RPBE": 2.79, "ωB97M-V": 5.69}, "agreement": "The 4 methods with dispersion agree on the sign, and span 1.03 eV, or 18% of r²SCAN+rVV10's value. RPBE, without dispersion, has the same sign as r²SCAN+rVV10."}, {"quantity": "energy of the whole removal from the bulk crystal", "definition": "[one Hf atom's share of the bulk crystal] + H₂ → HfHF₃ + HF", "eV": {"r²SCAN+rVV10": 4.88, "HSE06-D3(BJ)": 4.34, "rev-vdW-DF2": 4.06, "RPBE": 2.47, "ωB97M-V": 4.77}, "agreement": "The 4 methods with dispersion agree on the sign, and span 0.82 eV, or 17% of r²SCAN+rVV10's value. RPBE, without dispersion, has the same sign as r²SCAN+rVV10."}, {"quantity": "energy to take up the last ligand from another reagent", "definition": "[the starting surface] + SiH₄ → [the surface with 1 H on its Hf atom and 1 F fewer] + SiH₃F", "eV": {"r²SCAN+rVV10": 1.13, "HSE06-D3(BJ)": 1.04, "rev-vdW-DF2": 1.08, "RPBE": 1.05, "ωB97M-V": 1.03}, "agreement": "The 4 methods with dispersion agree on the sign, and span 0.10 eV, or 9% of r²SCAN+rVV10's value. RPBE, without dispersion, has the same sign as r²SCAN+rVV10."}, {"quantity": "energy of the whole removal from this site by that reagent", "definition": "[the starting surface] + SiH₄ → [the surface without its Hf atom and 4 F] + HfHF₃ + SiH₃F", "eV": {"r²SCAN+rVV10": 4.65, "HSE06-D3(BJ)": 4.18, "rev-vdW-DF2": 3.67, "RPBE": 1.82, "ωB97M-V": 4.58}, "agreement": "The 4 methods with dispersion agree on the sign, and span 0.98 eV, or 21% of r²SCAN+rVV10's value. RPBE, without dispersion, has the same sign as r²SCAN+rVV10."}], "notes": ["In the search for the surface with 1 H on its Hf atom and 1 F fewer, the learned potential met a form 1.54 eV below the given one, in which a ligand broke up or bonded to another atom than a metal's, and which DFT didn't calculate. That potential is unreliable where electrons pass to such a metal: it put a hydride on ZrF₄ 2.2 eV lower with its H moved to an F, which in r²SCAN+rVV10 is 2.7 eV higher."], "states": {"about": "All of these are r²SCAN+rVV10's, unless a key names another method. An atom's number is its place in the cell, and a bonded neighbour is any atom within about 1.3 times the sum of the covalent radii. A slab's gap and edges are those of the whole thin slab at its k-points, surface states and underside included, so they aren't the material's own. Where a molecule has no bound empty level, its LUMO is a state of its box. The dipole is the whole cell's, and is positive where its positive end is on top. Numbers differ from state to state. Positions are those of the reacting atom, its ligands and their bonded neighbours, or of the atoms around a vacancy, with the vacuum along +z.", "each": [{"state": "the starting surface", "formula": "Hf₃₂F₁₂₈", "bonded_neighbours_Å": {"Hf30": "F148 1.87, F128 2.01, F134 2.02, F117 2.02, F139 2.04, F109 2.11"}, "bonds_that_tie_it_to_the_surface_Å": {"Hf30": [2.01, 2.02, 2.02, 2.04, 2.11]}, "bader_charges_e": {"Hf30": 2.91}, "gap_eV": {"r²SCAN+rVV10": 6.05, "HSE06-D3(BJ)": 7.61}, "band_edges_from_the_vacuum_eV": {"r²SCAN+rVV10": {"highest_filled": -10.83, "lowest_empty": -4.78}, "HSE06-D3(BJ)": {"highest_filled": -11.99, "lowest_empty": -4.38}}, "dipole_e_Å": 0.0, "positions_Å": "Hf30 4.20 6.51 17.83; F109 5.38 6.00 16.17; F117 4.10 4.52 18.15; F128 5.95 7.34 18.35; F134 3.69 8.34 17.14; F139 2.76 6.08 16.46; F148 3.32 6.80 19.46"}, {"state": "the surface with 1 H on its Hf atom and 1 F fewer", "formula": "Hf₃₂HF₁₂₇", "other_starts_relaxed_by_dft_lie_higher_by_eV": [0.08, 0.11, 0.13, 0.25], "bonded_neighbours_Å": {"Hf30": "H160 1.84, F147 1.87, F139 2.12, F134 2.13, F109 2.15, F117 2.18, F128 2.19"}, "bonds_that_tie_it_to_the_surface_Å": {"Hf30": [2.12, 2.13, 2.15, 2.18, 2.19]}, "ligands'_bonds_to_metal_atoms_Å": ["H: H160–Hf30 1.84"], "rise_from_its_starting_place_Å": 0.06, "bader_charges_e": {"Hf30": 2.76, "H160": -0.53}, "gap_eV": {"r²SCAN+rVV10": 3.36, "HSE06-D3(BJ)": 4.42}, "band_edges_from_the_vacuum_eV": {"r²SCAN+rVV10": {"highest_filled": -8.15, "lowest_empty": -4.79}, "HSE06-D3(BJ)": {"highest_filled": -8.8, "lowest_empty": -4.38}}, "dipole_e_Å": -0.01, "positions_Å": "Hf30 4.26 6.49 17.89; F109 5.40 6.11 16.10; F117 3.42 4.52 18.33; F128 5.77 8.06 18.16; F134 3.58 8.32 17.05; F139 2.84 6.00 16.40; F147 3.41 6.98 19.48; H160 5.73 5.60 18.55"}, {"state": "H₂", "formula": "H₂", "bonded_neighbours_Å": {"H1": "H2 0.74"}, "bader_charges_e": {"H1": 0.0, "H2": 0.0}}, {"state": "HF", "formula": "HF", "bonded_neighbours_Å": {"H1": "F2 0.92"}, "bader_charges_e": {"H1": 0.72, "F2": -0.72}}, {"state": "the surface without its Hf atom and 4 F", "formula": "Hf₃₁F₁₂₄", "other_starts_relaxed_by_dft_lie_higher_by_eV": [0.05, 0.13, 0.31], "bonded_neighbours_Å": {"F136": "Hf30 1.91", "F115": "Hf24 1.88", "Hf21": "F126 1.88, F138 1.89, F108 2.01, F109 2.11, F125 2.13, F112 2.14", "Hf24": "F115 1.88, F140 1.89, F141 2.03, F116 2.07, F121 2.11, F130 2.13", "Hf29": "F143 1.86, F129 2.03, F123 2.05, F128 2.06, F127 2.06, F137 2.08", "Hf22": "F52 2.02, F50 2.03, F112 2.04, F53 2.04, F45 2.08, F118 2.08, F111 2.09", "F126": "Hf21 1.88", "Hf25": "F139 1.88, F131 1.91, F122 2.13, F141 2.14, F117 2.15, F114 2.16, F108 2.20"}, "gap_eV": {"r²SCAN+rVV10": 5.8, "HSE06-D3(BJ)": 7.39}, "dipole_e_Å": -0.1, "positions_Å": "Hf21 -1.84 -3.47 17.81; Hf22 -2.16 -6.42 15.01; Hf24 2.93 2.53 17.92; Hf25 -0.41 0.39 17.89; Hf29 2.57 10.26 16.90; F115 2.97 4.06 19.01; F126 -1.27 -4.56 19.22; F136 2.88 6.15 16.21"}, {"state": "HfHF₃", "formula": "HfHF₃", "bonded_neighbours_Å": {"Hf1": "H2 1.82, F5 1.88, F3 1.88, F4 1.88"}, "bader_charges_e": {"Hf1": 2.61, "H2": -0.53, "F3": -0.69, "F4": -0.69, "F5": -0.69}, "homo_lumo_gap_eV": {"r²SCAN+rVV10": 6.26, "HSE06-D3(BJ)": 7.25}, "positions_Å": "Hf1 8.22 8.26 8.28; H2 6.71 7.92 9.25; F3 9.05 6.61 7.97; F4 7.66 9.08 6.68; F5 9.29 9.41 9.32"}, {"state": "HfF₄", "formula": "HfF₄", "bonded_neighbours_Å": {"Hf1": "F5 1.89, F2 1.89, F4 1.89, F3 1.89"}, "bader_charges_e": {"Hf1": 2.78, "F5": -0.69}}, {"state": "SiH₄", "formula": "SiH₄", "bonded_neighbours_Å": {"Si1": "H2 1.48, H4 1.48, H3 1.48, H5 1.48"}, "bader_charges_e": {"Si1": 2.77, "H5": -0.69}}, {"state": "SiH₃F", "formula": "SiH₃F", "bonded_neighbours_Å": {"Si1": "H3 1.48, H2 1.48, H4 1.48, F5 1.60"}, "bader_charges_e": {"Si1": 2.96, "H4": -0.7, "F5": -0.87}}]}, "run_times": ["r²SCAN+rVV10 relaxation in our DFT code, with the learned potential PET-MAD choosing the steps, 14 runs (155 to 160 atoms): 59 to 268 s each on 16 vCPUs (AMD EPYC, AMD EPYC 9755, Intel Xeon).", "r²SCAN+rVV10 single point in our DFT code, with a search for lower electronic states, 14 runs (155 to 160 atoms): 144 to 405 s each on 16 vCPUs (AMD EPYC, AMD EPYC 9755, Intel Xeon).", "search for low forms with the learned potential PET-MAD and D3(BJ), 3 runs (155 to 160 atoms): 1,846 to 5,680 s each on 16 vCPUs (AMD EPYC, Intel Xeon).", "search for low forms with the learned potential PET-MAD and D3(BJ), 3 runs (155 to 160 atoms): 2,916 to 3,122 s each on 32 vCPUs (AMD EPYC).", "rev-vdW-DF2 single point in our DFT code, with a search for lower electronic states, 4 runs (155 to 160 atoms): 68 to 173 s each on 16 vCPUs (AMD EPYC, AMD EPYC 9755).", "RPBE single point in our DFT code, with a search for lower electronic states, 4 runs (155 to 160 atoms): 55 to 175 s each on 16 vCPUs (AMD EPYC, AMD EPYC 9755).", "HSE06-D3(BJ) single point in our DFT code, with a search for lower electronic states, 2 runs (155 to 160 atoms): 26 to 29 s each on one H200.", "ωB97M-V single point in our DFT code, with a search for lower electronic states, 2 runs (155 to 160 atoms): 72 to 75 s each on one H200.", "HSE06-D3(BJ) single point in our DFT code, with a search for lower electronic states, 2 runs (155 to 160 atoms): 25 to 26 s each on one H100.", "ωB97M-V single point in our DFT code, with a search for lower electronic states, 2 runs (155 to 160 atoms): 77 to 84 s each on one H100.", "search for a molecule's low forms with the learned potential OrbMol-v2, 6 runs (2 to 5 atoms): 13 to 21 s each on 8 vCPUs (AMD EPYC, Intel Xeon).", "r²SCAN+rVV10 relaxation of a molecule in our DFT code, with the learned potential OrbMol-v2 choosing the steps, 6 runs (2 to 5 atoms): 10 to 37 s each on 16 vCPUs (AMD EPYC).", "r²SCAN+rVV10 single point of a molecule in our DFT code, with a search for lower electronic states, 6 runs (2 to 5 atoms): 32 to 98 s each on 8 vCPUs (AMD EPYC).", "rev-vdW-DF2 single point of a molecule in our DFT code, with a search for lower electronic states, 6 runs (2 to 5 atoms): 16 to 39 s each on 8 vCPUs (AMD EPYC).", "RPBE single point of a molecule in our DFT code, with a search for lower electronic states, 6 runs (2 to 5 atoms): 8 to 19 s each on 8 vCPUs (AMD EPYC).", "HSE06-D3(BJ) single point of a molecule in our DFT code, with a search for lower electronic states, 5 runs (2 to 5 atoms): 19 to 42 s each on 8 vCPUs (AMD EPYC).", "ωB97M-V single point of a molecule in our DFT code, with a search for lower electronic states, 4 runs (2 to 5 atoms): 66 to 215 s each on 8 vCPUs (AMD EPYC).", "a run of our DFT code that needed more memory (5 atoms): 107 s on 8 vCPUs (AMD EPYC).", "ωB97M-V single point of a molecule in our DFT code, with a search for lower electronic states (5 atoms): 19 s on one H200.", "HSE06-D3(BJ) single point of a molecule in our DFT code, with a search for lower electronic states (5 atoms): 11 s on one H200.", "ωB97M-V single point of a molecule in our DFT code, with a search for lower electronic states (5 atoms): 17 s on one H100.", "r²SCAN+rVV10 single point of the bulk crystal in our DFT code, with a search for lower electronic states (30 atoms): 32 s on 16 vCPUs (AMD EPYC).", "rev-vdW-DF2 single point of the bulk crystal in our DFT code, with a search for lower electronic states (30 atoms): 13 s on 16 vCPUs (AMD EPYC).", "RPBE single point of the bulk crystal in our DFT code, with a search for lower electronic states (30 atoms): 12 s on 16 vCPUs (AMD EPYC).", "HSE06-D3(BJ) single point of the bulk crystal in our DFT code, with a search for lower electronic states (30 atoms): 26 s on one H200.", "ωB97M-V single point of the bulk crystal in our DFT code, with a search for lower electronic states (30 atoms): 43 s on one H200."]}